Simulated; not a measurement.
{"formula": "KPbO2", "space_group": "P-1", "property": "band gap", "method": {"name": "HSE06, without phonons or spin–orbit coupling, but for the values that name the coupling", "program": "dft", "known_error": "In our tests on 150 semiconductors to which it gave 1 to 4 eV, HSE06 missed the measured gap by 0.3 eV on average, and was up to about 1 eV too narrow in ionic ones."}, "notes": ["The change that spin–orbit coupling makes to the gap is from HSE06 made self-consistent with it.", "Coordinates of k are in the reciprocal axes of the conventional cell.", "The remaining notes are on the crystal's structure and ground state.", "A measured crystal that otherwise matches it is reported with a distortion to a lower symmetry, which the calculated one lacks."], "values": {"band_gap_eV": 2.54, "gap_type": "indirect", "valence_top_at": "zone-boundary point k = (0.5, 0, −0.5)", "conduction_bottom_at": "zone-boundary point k = (0.5, 0, 0)", "least_direct_gap_eV": 2.68, "least_direct_gap_at": "zone-boundary point k = (0.5, 0, −0.5)", "band_gap_with_spin_orbit_eV": 2.55, "least_direct_gap_with_spin_orbit_eV": 2.68}, "structure": {"cell": {"a": 6.463, "b": 6.992, "c": 7.503, "alpha": 117.31, "beta": 94.05, "gamma": 104.98}, "sites": [["K", "2i", 0.0231, 0.2467, 0.2468], ["K", "2i", 0.4682, 0.7486, 0.4943], ["Pb", "2i", 0.0616, 0.2676, 0.7564], ["Pb", "2i", 0.4912, 0.7593, 0.999], ["O", "2i", 0.2768, 0.5277, 0.6971], ["O", "2i", 0.2857, 0.4761, 0.0667], ["O", "2i", 0.2896, 0.0692, 0.7066], ["O", "2i", 0.3116, 0.0091, 0.0972]], "relaxed_in": "r²SCAN", "starting_structure": "a measured one from the Crystallography Open Database"}, "ground_state": {"method": "r²SCAN", "program": "dft", "energy_above_hull_meV_per_atom": 0, "band_gap_eV": 1.89, "band_gap_with_spin_orbit_eV": 1.91, "magnetic_order": "none"}, "notes_on_the_results": {"notes": ["The remaining notes are on the crystal's structure and ground state.", "The crystal's relaxation began in space group P-1 with 32 atoms in the primitive cell, and ended within 0.03 Å of a smaller cell in that group."]}, "run_times": {"this_property": ["HSE06 single point with band energies, 2 runs (16 atoms): 13 s (12 k-points, bands at 2 k-points) and 21 s (36 k-points, bands at 6 k-points) on 16 vCPUs (AMD EPYC).", "HSE06+SOC single point with band energies (16 atoms, 12 k-points, bands at 2 k-points): 67 s on 16 vCPUs (AMD EPYC).", "Together these used 27 vCPU-minutes."]}}